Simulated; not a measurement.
{"formula": "YSc2Mg", "space_group": "P4/mmm", "property": "Bader charges", "method": {"name": "r²SCAN, with Bader's analysis of the density", "program": "our DFT code", "known_error": "In our tests on over 100 crystals, our DFT code's and VASP's mean charges of an element differed by 0.01 e in the median, and by about 0.3 e at most, in perchlorates, where our DFT code's match a calculation with all the electrons."}, "notes": ["A Bader charge is not an oxidation state: in a salt it's usually smaller, and in an alloy it also counts how the atoms share the space.", "Our own script averages the atoms' charges, and gives any maximum of the density on a bond between two like atoms of a non-metal or metalloid to those atoms.", "Electrons between the atoms, as in an electride, count as an atom's unless the density has a maximum there.", "The remaining notes are on the crystal's structure and ground state.", "r²SCAN can give a metal moments that are too large, or that the real one lacks, and can choose the wrong order."], "caution": "Some of these results are doubtful; see the notes after them.", "values": {"mean_charges_e": {"Y": null, "Sc": 0.24, "Mg": -0.82}, "mean_basin_volumes_Å3": {"Y": 25.2, "Sc": 24.6, "Mg": 28.8}, "electrons_outside_the_atoms_per_formula_unit": null}, "structure": {"cell": {"a": 3.503, "c": 8.594}, "sites": [["Y", "1a", 0, 0, 0], ["Sc", "2h", 0.5, 0.5, 0.2714], ["Mg", "1b", 0, 0, 0.5]], "relaxed_in": "r²SCAN", "starting_structure": "a calculated one from the Alexandria database"}, "ground_state": {"method": "r²SCAN", "program": "our DFT code", "energy_above_hull_meV_per_atom": 68, "magnetic_order": "antiferromagnetic"}, "notes_on_the_results": {"notes": ["The density has maxima away from the nuclei, whose 0.24 electrons per formula unit belong to no atom.", "Some are so faint that a small change of the density could remove them. Y has +0.59 e with them and about +0.47 without, so its charge is not settled.", "The basins leave out 2% of the cell, where the density is under 0.001 electrons per bohr³ or belongs to no atom."]}, "run_times": {"this_property": ["Our DFT code, r²SCAN single point with Bader charges (4 atoms, 1,960 k-points, spin-polarised): 2.9 min on 4 vCPUs (Intel Xeon)."]}}